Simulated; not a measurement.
{"formula": "ZnS", "space_group": "R3m", "property": "band gap", "method": {"name": "HSE06, without phonons or spin–orbit coupling, but for the values that name the coupling", "program": "dft", "known_error": "In our tests on 150 semiconductors to which it gave 1 to 4 eV, HSE06 missed the measured gap by 0.3 eV on average, and was up to about 1 eV too narrow in ionic ones."}, "notes": ["The remaining notes are on the crystal's structure and ground state.", "A crystal with this formula and space group has been made, but this one began from another, predicted structure, and needn't have the same arrangement of atoms."], "values": {"band_gap_eV": 3.39, "gap_type": "direct", "valence_top_at": "Γ", "conduction_bottom_at": "Γ", "least_direct_gap_eV": 3.39, "band_gap_with_spin_orbit_eV": 3.37}, "measured": ["Measured on ZnS (phase not stated): band gap 3.54 eV (bulk).", "Measured on ZnS (cubic, F-43m): band gap 3.8 eV (single crystal).", "Measured on ZnS (sphalerite, F-43m): band gap 3.6 eV (at Γ).", "Measured on ZnS (β, zincblende, F-43m): band gap 3.84 eV.", "Measured on ZnS (phase not stated): band gap 3.7 eV (0 K)."], "structure": {"cell": {"a": 3.81, "c": 93.407}, "sites": [["Zn", "3a", 0, 0, 0], ["Zn", "3a", 0, 0, 0.0667], ["Zn", "3a", 0, 0, 0.1667], ["Zn", "3a", 0, 0, 0.2667], ["Zn", "3a", 0, 0, 0.3667], ["Zn", "3a", 0, 0, 0.4667], ["Zn", "3a", 0, 0, 0.5666], ["Zn", "3a", 0, 0, 0.6334], ["Zn", "3a", 0, 0, 0.7667], ["Zn", "3a", 0, 0, 0.8667], ["S", "3a", 0, 0, 0.025], ["S", "3a", 0, 0, 0.0917], ["S", "3a", 0, 0, 0.1917], ["S", "3a", 0, 0, 0.2917], ["S", "3a", 0, 0, 0.3917], ["S", "3a", 0, 0, 0.4917], ["S", "3a", 0, 0, 0.5916], ["S", "3a", 0, 0, 0.6583], ["S", "3a", 0, 0, 0.7917], ["S", "3a", 0, 0, 0.8916]], "relaxed_in": "r²SCAN", "starting_structure": "a calculated one from the Open Quantum Materials Database"}, "ground_state": {"method": "r²SCAN", "program": "dft", "energy_above_hull_meV_per_atom": 0, "band_gap_eV": 2.72, "magnetic_order": "none"}, "notes_on_the_results": {"notes": ["The gap with spin–orbit coupling is HSE06's, less the 0.02 eV that the coupling takes from the gap in r²SCAN on this structure."]}, "run_times": {"this_property": ["HSE06 single point with band energies (20 atoms, 49 k-points, bands at 1 k-point): 67 s on 16 vCPUs (Intel Xeon).", "r²SCAN+SOC single point with band energies (20 atoms, 49 k-points, with a search for the band edges over many further k-points): 59 s on 16 vCPUs (Intel Xeon).", "Together these used 34 vCPU-minutes.", "Of these, the runs added for a study of the band edges with spin–orbit coupling (methods run: r²SCAN+SOC) used 16 vCPU-minutes.", "A calculation may also rest on runs that weren't added for it."]}}